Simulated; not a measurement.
{"formula": "RuAsTe", "space_group": "P2_1/c", "property": "point defect", "of": {"defect": "F on Te's site"}, "method": {"name": "HSE06 supercell at one k-point, with the atoms held where r²SCAN left them after a search in PBEsol, and corrected for its size", "program": "VASP 6.6.1, with our DFT code for the band gap and the permittivities, and pydefect 0.10.1 for the correction"}, "notes": ["Charges from +1 to −1 were calculated, in a supercell of 48 atoms whose images lie 9.5 Å apart. There, at one mean-value k-point, away from Γ, VASP relaxed eleven defect structures with PBEsol, and then, with r²SCAN, the best at each charge that the defect held. A relaxation stops, often at its first step in the second functional, once it is predicted to gain under 4 meV more in the first or 8 meV in the second, and that gain is counted. One that runs out of steps may have up to 50 meV left. The size correction (after Kumagai and Oba) uses a static permittivity of 23 to 28 by axis.", "Only the nearest neighbours are listed, so longer bonds may be left out."], "caution": "Some of these results are doubtful; see the notes after them.", "values": {"host_band_gap_eV": 1.64, "stable_charges": null, "transition_levels": [{"charges": "+1/0", "above_valence_band_eV": 1.11, "below_conduction_band_eV": 0.53}, {"charges": "0/-1", "above_valence_band_eV": null, "below_conduction_band_eV": null}]}, "structure": {"cell": {"a": 6.396, "b": 6.327, "c": 6.439, "beta": 113.39}, "sites": [["Ru", "4e", 0.215, 0.009, 0.2056], ["As", "4e", 0.1462, 0.1436, 0.8309], ["Te", "4e", 0.344, 0.6247, 0.134]], "relaxed_in": "r²SCAN", "starting_structure": "a calculated one from the Materials Project"}, "ground_state": {"method": "r²SCAN", "program": "our DFT code", "energy_above_hull_meV_per_atom": 0, "magnetic_order": "none"}, "notes_on_the_results": {"notes": ["VASP then ran HSE06 on three of the defect's structures and on the perfect cell, with the atoms held. Those are the states that were stable in r²SCAN or might become so, and the hybrid hasn't tested any other charge. The valence-band top is the perfect cell's highest level, moved by r²SCAN's step from its k-point to the true top, and the gap of 1.6 eV is HSE06's by our DFT code. These values leave out spin–orbit coupling, which narrows the ground state's gap by 0.04 eV.", "A carrier is widely spread in the hybrid. In so small a cell its exchange with itself and the size correction then make its level too deep, so that isn't settled.", "As the Fermi level rises through the gap, the defect's charge seems to go from +1 to 0, then −1. (+1/0) lies 1.11 eV above the valence-band top and 0.53 eV below the conduction-band bottom. (0/−1) isn't settled, and came out 1.34 eV above the valence-band top and 0.30 eV below the conduction-band bottom.", "Counting from the valence-band top, the study from r²SCAN's energies, in the same gap, has (+1/0) at 1.35 eV; (0/−1) at 1.46 eV.", "At a charge of +1, it has 2 Ru at 2.32 Å, where Te had 3 Ru at 2.67 to 2.69 Å and 1 As at 2.71 Å (of which 1 Ru is now 3.19 Å away and 1 As is now 3.22 Å away), and lies 0.6 Å off the site. At a charge of 0, with one unpaired electron and 55% of the atoms' spin on one Ru, it has 1 Ru at 2.15 Å, where Te had 3 Ru at 2.67 to 2.69 Å and 1 As at 2.71 Å (of which 2 Ru are now 2.97 to 3.10 Å away and 1 As is now 2.96 Å away), and lies 0.6 Å off the site. At a charge of −1, it has 1 Ru at 2.14 Å, where Te had 3 Ru at 2.67 to 2.69 Å and 1 As at 2.71 Å (of which 2 Ru are now 2.95 to 3.15 Å away and 1 As is now 2.92 Å away), and lies 0.6 Å off the site.", "At a charge of −1 a carrier has a wide orbital, which in so small a cell gains up to 0.14 eV too much by exchange with itself, so it may be bound that much less.", "This method has missed carriers that trap themselves on low-spin Co in its oxides, so it may miss one on Ru here, and a level near a band edge may in truth be deeper. At a charge of −1 the extra electrons spread widely from each of the search's usual starting structures that settled in PBEsol, whose conduction band lies too low. So four distorted starting structures were relaxed again at a k-point where that band lies 0.30 eV higher. None gave a settled structure with those electrons localised in the gap. A DX centre isn't ruled out.", "The remaining notes are on the crystal's structure and ground state.", "Without spin–orbit coupling, a narrow gap in r²SCAN of a compound of Sb, Te, Hg or Tl can be too wide as well as too narrow."], "on_the_method": {"known_error": "Twenty donors' levels were 0.13 eV from measured ones on average, but the eight deeper than 0.1 eV were 0.3 off and the worst 1.2."}}, "run_times": {"this_property": ["Our DFT code, r²SCAN single point (12 atoms, 40 k-points): 11 s on 4 vCPUs (Intel Xeon 6975P-C).", "Our DFT code, HSE06 single point with band energies (12 atoms, 72 k-points, bands at 6 k-points): 6.1 min on 16 vCPUs (Intel Xeon).", "Our DFT code, r²SCAN single point with band energies (12 atoms, 80 k-points, bands at 4 k-points): 11 s on 4 vCPUs (Intel Xeon).", "Our DFT code, r²SCAN DFPT Γ-point phonons, permittivity and Born charges with their ground state (12 atoms, 96 k-points, further k-points of its own for the field's response): 6 s on one H100 GPU.", "pydefect, finite-size charge corrections, 12 runs: 2 to 3 s each on 4 vCPUs, summing to 27 s.", "Its runs, timed or not, include those on the perfect crystal, and the semilocal search for the defect's structures."]}}